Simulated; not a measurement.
{"formula": "Co3Ni", "space_group": "P6_3/mmc", "property": "optical response and colour of a metal", "method": {"name": "r²SCAN", "program": "dft", "known_error": "In our tests on 21 metals, its reflectance near 633 nm missed the measured one by 4 percentage points in the median, but by 19 to 28 in copper, TiN and AuAl₂, and in an earlier test by 38 in VN."}, "notes": ["The spectrum is that of independent particles, without local fields or spin–orbit coupling. The free electrons' damping isn't calculated, but taken as 0.1 eV. The transitions between bands are smeared by 0.1 eV, and their lifetimes, which would smooth peaks and dips, are left out.", "A reflectance is a flat surface's at normal incidence, and the colour is that of its mirror reflection in daylight. They and ε are means over polarisations. The film is free-standing and has that mean ε, and the sunlight is AM1.5G. The sphere is far smaller than the wavelength, and a value for a range is a mean over photon energy.", "These are the figures of the magnetic order that is given, and can change much with that order. The plasma energy and colour can be far off if the moments are false.", "The lowest plasmon is taken as the first energy at which ε₁ rises through zero with an ε₂ under 2, or under 5 if that zero is sharp.", "The remaining notes are on the crystal's structure and ground state.", "r²SCAN can give a metal moments that are too large, or that the real one lacks, and can choose the wrong order."], "structure": {"cell": {"a": 4.948, "c": 3.999}, "sites": [["Co", "6h", 0.835, 0.67, 0.25], ["Ni", "2c", "1/3", "2/3", 0.25]], "relaxed_in": "r²SCAN", "starting_structure": "a calculated one from the Materials Project"}, "values": {"unscreened_plasma_energy_of_free_electrons_eV": 6.41, "least_unscreened_plasma_energy_over_polarisations_eV": 6.29, "polarisation_of_plasmon_and_onset": "none, as they are those of the mean ε", "lowest_plasmon_eV": null, "interband_onset_eV": null, "reflectance_percent": {"450 nm": 68, "550 nm": 71, "633 nm": 70, "650 nm": 69}, "permittivity_at_633_nm": {"ε1": -13, "ε2": 38}, "interband_ε2": {"0.5 eV": 54, "0.75 eV": 32, "1 eV": 24, "1.25 eV": 33, "1.5 eV": 43, "2 eV": 36, "3 eV": 15, "5 eV": 4.2}, "plasmonic_quality_−ε1/ε2_at_633_nm": 0.34, "colour_CIELAB": {"L*": 87, "a*": -1, "b*": 2, "C*": 2}, "sunlight_absorbed_by_an_opaque_piece_percent": 31, "daylight_through_a_10_nm_film_percent": 12, "width_of_hyperbolic_range_eV": 0.0, "absorption_of_a_small_sphere_in_water_um2_per_um3": {"400 to 700 nm": 10, "700 to 1350 nm": 3.7}, "mean_interband_ε2_from_800_to_2500_nm": 34}, "ground_state": {"method": "r²SCAN", "program": "dft", "energy_above_hull_meV_per_atom": 0, "magnetic_order": "ferromagnetic"}, "notes_on_the_results": {"notes": ["The free electrons' plasma energy is 6.41 eV (6.3 across c and 6.6 along c). The mean ε₁ first rises through zero at 1.15 eV, but with an ε₂ of 29 that is too damped to count as a plasmon. The mean ε has no plasmon up to 24 eV. By axis, the lowest plasmons are: none under 8 eV (a zero at 1.13 eV is too damped) across c and 6.37 eV (a zero at 1.25 eV is too damped) along c.", "Up to 8 eV, the mean ε₂ of the transitions between bands has local peaks of 43 at 1.6 eV and 6.9 at 6.9 eV. It is already over 1 at 0.3 eV, the lowest energy that is looked at, so no onset is given.", "The absorption of a small sphere of it in water has no strong, clear peak between 0.5 and 5 eV, but rises to 124 μm² per μm³ by 5 eV. The sphere's plasmon needs ε₁ near −3.5 and a small ε₂.", "From 1.37 eV to 1.60 eV, ε₁ is negative for one polarisation and positive for another, and that is the widest of several such stretches. But to count as hyperbolic it has to be larger in size than ε₂ in both, and no such range is 0.05 eV wide. Within that stretch it comes nearest at 1.45 eV, where ε is 4.7 + 45i across c and −4.3 + 43i along c."]}, "run_times": {"this_property": ["r²SCAN single point with independent-particle optics (8 atoms, 1,300 k-points, 69 empty bands, spin-polarised): 64 min on 4 vCPUs (AMD EPYC)."]}}